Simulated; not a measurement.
{"step": "OCFO* → CFO* + O*", "face": "Cu(111)", "about": "Part of a network of reactions for the thermal atomic layer deposition of Cu on itself. The slab was cut from the crystal at rev-vdW-DF2's lattice (a = 3.608 Å), and is 6.2 Å thick, with its lowest 50% of atoms held. In rev-vdW-DF2's tests of this slab with Cl, CO and an adatom, a finer k-mesh than the energies' moved an energy of adsorption by up to 0.02 eV (1.4%), a wider cell (where the site was the same) by 0.03 eV (2.2%), and more held layers by 0.04 eV (3.0%), where the percentages are of those energies' mean size.", "method": "Plane-wave PAW DFT in our DFT code. rev-vdW-DF2 made the structures and vibrations, from starts that learned potentials proposed, and r²SCAN+rVV10, optB88-vdW and RPBE are single points on those structures. optB88-vdW is close kin to rev-vdW-DF2, so their agreement shows little, and RPBE has no dispersion, so it binds large fragments too weakly. A star marks what is adsorbed. Each fragment is alone in its cell on a clean face, where a film that grows is crowded and rough. Energies are electronic, with no zero-point energy unless they say so. The slab is Cu64, with its lowest 32 atoms held, in a cell of 0.90 nm² by 22.5 Å, with a dipole correction. Its k-mesh is 2×2 shifted for structures and 4×4 shifted for energies, which are extrapolated from a Gaussian smearing of 0.2 eV. Each energy had a search for lower electronic states. rev-vdW-DF2's also tested for a magnet, and the other methods have spin only where it found one. Wavenumbers are with the slab held still, so by the reduced mass the stretch of a bond to one of its atoms is too low, by up to about half where that atom is much the lighter. Reactants and products are each at their lowest found, and apart, from runs that aren't among those timed here. Atoms count as bonded within 1.22 times the sum of their covalent radii plus 0.1 Å, and hollows of different stacking aren't told apart.", "search": "The learned potential PET-MAD began 18 scans and 40 guesses with the bonds half made, and refined the lowest, which it also tried at 24 other places. Another learned potential climbed from 32 copies of the lowest tops. DFT tried 2 of the lowest paths, and a lower one may exist. Moves between sites and conformers are taken to be faster than the step. One calculator jumped between all these structures, which is the likely cause of any warning on its trajectory's energy.", "known_errors": ["Against 15 barriers of small molecules on Ru, Rh, Ir and NiAl, derived from measurements (three are those of functionals that match molecular beams, one of them RPBE), the mean absolute error was 0.41 eV (46% of the mean size) in rev-vdW-DF2, 0.50 (55%) in r²SCAN+rVV10, 0.35 (39%) in optB88-vdW and 0.16 (18%) in RPBE. On average rev-vdW-DF2 put the 7 from the gas 0.56 eV (77%) too low, the 5 splittings on the surface 0.29 eV (31%) too low and the 3 recombinations 0.28 eV (22%) too high. In rev-vdW-DF2, 29 differences between them of over 0.2 eV (0.87 on average) were 58% off, and 86% had the right sign. So rev-vdW-DF2 missed our pass mark (0.2 eV and 25%, with differences under 50% off and 85% right in sign). RPBE met it. Trends between faces are barely tested. No measured case had a halogen, a precursor or a large ligand, or was on Mo or a silicide.", "A random 162 steps were searched again on PET-MAD alone, about three times as hard and from another seed. In rev-vdW-DF2 its top was over 0.1 eV lower (about 14% of a typical barrier) in 24, and that much higher in 11. Only 10 of the lower ones were converged saddles that lead to the products, and those were at most 0.5 eV lower.", "As a test of the program alone, VASP made r²SCAN+rVV10 single points on the same structures for 1099 steps of smaller fragments without spin. Its barriers differed from our DFT code's by a mean 0.004 eV (0.6% of their mean size), and by at most 0.03."], "outcome": "The top is a saddle that was converged on DFT's forces, with a negative curvature along its mode. DFT relaxations from its two sides gave the structures before and after it. Those could stop at 0.05 eV/Å, so either may be a shelf and no true minimum.", "top_above_the_reactants_eV": {"rev-vdW-DF2": 1.93, "r²SCAN+rVV10": 1.92, "optB88-vdW": 1.95, "RPBE": 2.21, "range": "0.29 eV, 14% of their mean size (0.03 eV without RPBE)"}, "reaction_energy_eV": {"rev-vdW-DF2": 1.3, "r²SCAN+rVV10": 1.2, "optB88-vdW": 1.3, "RPBE": 1.5, "range": "0.30 eV, 23% of their mean size (0.10 eV without RPBE)", "signs": "agree"}, "rates": {"about": "By transition-state theory, at kT/h over the highest in free energy of the top and the two sides, with no tunnelling, diffusion or count of equivalent paths. Where two fragments meet, a constant is per site, and is to be multiplied by both coverages. The adsorbate's atoms vibrate harmonically on a rigid slab, with imaginary modes and those under 50 cm⁻¹ raised to that, which understates the entropy of what is loosely bound.", "°C": [200, 300, 400], "forward": {"rev-vdW-DF2_zero_point_change_to_the_top_eV": -0.09, "rev-vdW-DF2_prefactor_over_the_top_at_300_°C_per_s": "1.3e+12", "log10_rate_constant_per_s": {"rev-vdW-DF2": [-7.6, -4.1, -1.6], "r²SCAN+rVV10": [-7.5, -4.0, -1.5], "optB88-vdW": [-7.8, -4.2, -1.8], "RPBE": [-10.5, -6.5, -3.7], "range": [3.0, 2.5, 2.2], "range_without_RPBE": [0.3, 0.2, 0.3]}}, "backward": {"rev-vdW-DF2_zero_point_change_to_the_top_eV": -0.01, "rev-vdW-DF2_prefactor_over_the_top_at_300_°C_per_s": "1.8e+12", "log10_rate_constant_per_s": {"rev-vdW-DF2": [5.7, 6.8, 7.7], "r²SCAN+rVV10": [4.8, 6.1, 7.0], "optB88-vdW": [5.4, 6.6, 7.5], "RPBE": [4.8, 6.1, 7.0], "range": [0.9, 0.7, 0.7], "range_without_RPBE": [0.9, 0.7, 0.7]}}}, "in_rev-vdW-DF2": {"apart": {"OCFO*": "O to 1 Cu (×2)", "O*": "O to 3 Cu", "CFO*": "O to 1 Cu; C to 1 Cu"}, "along_the_path": {"before": {"eV_against_the_top_on_the_structures_mesh": -2.01, "parting_O1–C2_Å": 1.25, "bonded": "O to 1 Cu (×2)"}, "top": {"eV_against_the_top_on_the_structures_mesh": 0.0, "parting_O1–C2_Å": 1.9, "bonded": "O to 3 Cu; C to 1 Cu; O to 1 Cu"}, "after": {"eV_against_the_top_on_the_structures_mesh": -0.66, "parting_O1–C2_Å": 3.65, "bonded": "O to 3 Cu; C to 1 Cu; O to 1 Cu"}}, "at_the_top": {"bonds_to_the_slab_Å": {"O1–Cu(s)": [1.91, 1.94, 2.07], "C2–Cu(s)": [1.95], "O3–Cu(s)": [2.11]}, "own_bonds_Å": {"C2–O3": 1.23, "C2–F4": 1.34}, "bader_charge_e": -1.18, "bader_charges_e": {"O1": -0.89, "C2": 1.46, "O3": -1.13, "F4": -0.62}, "work_function_eV": {"clean": 5.02, "with_it": 5.53}, "d_band_centre_of_the_bonded_atoms_when_clean_eV": -2.44, "largest_move_of_a_slab_atom_Å": 0.16, "wavenumbers_cm-1": "368i 102 117 160 243 257 296 422 512 673 1015 1480", "structure_Å": "O1 0.00 0.00 1.24; C2 -1.76 0.32 1.88; O3 -2.35 -0.75 2.05; F4 -1.54 1.11 2.94; Cu(s) -0.03 -1.47 0.02; Cu(s) -1.41 0.98 0.08; Cu(s) 1.26 0.92 0.09; Cu(s) -2.65 -1.41 0.07"}}, "run_times": ["a search for a fragment's poses with the learned potential PET-MAD (68 atoms): 552 s on 16 vCPUs (AMD EPYC).", "a search for a step's saddles with the learned potential PET-MAD (68 atoms): 449 s on 16 vCPUs (AMD EPYC).", "rev-vdW-DF2 search for a saddle and its ends in our DFT code, with the learned potential PET-MAD choosing the steps (68 atoms): 1,211 s on 16 vCPUs (Intel Xeon).", "rev-vdW-DF2 relaxation of a slab in our DFT code (64 atoms): 33 s on 16 vCPUs (AMD EPYC).", "rev-vdW-DF2 single point on a slab in our DFT code, with a search for lower electronic states, 3 runs (64 to 68 atoms): 61 to 339 s each on 16 vCPUs (AMD EPYC, Intel Xeon).", "r²SCAN+rVV10 single point on a slab in our DFT code, with a search for lower electronic states, 2 runs (64 to 68 atoms): 156 to 157 s each on 16 vCPUs (AMD EPYC).", "optB88-vdW single point on a slab in our DFT code, with a search for lower electronic states, 2 runs (64 to 68 atoms): 51 to 84 s each on 16 vCPUs (AMD EPYC, Intel Xeon).", "RPBE single point on a slab in our DFT code, with a search for lower electronic states, 2 runs (64 to 68 atoms): 42 to 65 s each on 16 vCPUs (AMD EPYC, Intel Xeon).", "searches for saddles and their ends with a learned potential, and not DFT (68 atoms): 11 s on one shared H100.", "rev-vdW-DF2 force constants of an adsorbate by finite differences in our DFT code (68 atoms): 299 s on 16 vCPUs (AMD EPYC)."]}